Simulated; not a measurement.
{"formula": "Cu2In2TeS3", "space_group": "C2", "property": "Seebeck coefficient against doping and temperature", "of": {"carriers": "electrons"}, "method": {"name": "Boltzmann equation at a constant relaxation time, on HSE06's bands with spin–orbit coupling, as our own script fitted them to its levels and r²SCAN's", "program": "The DFT code and BoltzTraP2 26.3.1", "known_error": "In our tests on 16 doped crystals with gaps under 1 eV in r²SCAN, it missed 66 measured coefficients by 20 μV/K in the median, and nine in ten by under 70."}, "notes": ["BoltzTraP2 interpolated the bands from 427 k-points that symmetry leaves distinct, and misses further points near the edges by about 2 meV.", "Each mass is that of one parabolic band with as many electrons and the same conductivity or Seebeck coefficient.", "The values without an axis are for grains of all orientations side by side. In so low a symmetry the axes are the conductivity's principal ones, which are found anew at each doping and temperature.", "While one sign of carrier conducts, the coefficient depends on how the relaxation time changes with energy, and not on its length. The second set of values has scattering in proportion to the density of states, which in doped crystals missed measurements by more, nearly always falling short, and sometimes had the wrong sign.", "The highest power factor is sought among the dopings of 10¹⁷ to 10²¹ per cm³ that give the coefficient the carriers' own sign, and leave the Fermi level within 0.5 eV of the gap.", "Doping only moves the Fermi level in the static crystal's bands, which is crude at 10²¹ per cm³. Phonon drag and polarons are left out, and whether the crystal can be so doped or so heated isn't calculated.", "The remaining notes are on the crystal's structure and ground state.", "r²SCAN puts Cu's and Ag's filled d levels too high, so such a compound's gap is typically 0.6 to 1.1 eV too narrow, and can close."], "caution": "Some of these results are doubtful; see the notes after them.", "values": {"net_doping_per_cm3": [1e+18, 1e+19, 1e+20, 1e+21], "seebeck_coefficient_microvolt_per_K": {"300 K": [-238, -86, -25, null], "600 K": [-331, -153, -50, null], "900 K": [-388, -204, -76, null]}, "seebeck_coefficient_with_scattering_by_density_of_states_microvolt_per_K": {"300 K": [-188, -48, -3, null], "600 K": [-271, -98, -8, null], "900 K": [-322, -138, -16, null]}, "seebeck_coefficient_by_axis_microvolt_per_K": {"best conducting": {"300 K": [-236, -85, -25, null], "600 K": [-329, -152, -51, null], "900 K": [-388, -203, -77, null]}, "second": {"300 K": [-239, -86, -25, null], "600 K": [-331, -153, -50, null], "900 K": [-388, -203, -76, null]}, "third": {"300 K": [-239, -87, -25, null], "600 K": [-332, -154, -50, null], "900 K": [-389, -204, -75, null]}}, "conductivity_over_relaxation_time_1e18_per_ohm_m_s": {"300 K": [0.19, 1.7, 11, null], "600 K": [0.17, 1.6, 11, null], "900 K": [0.16, 1.5, 10, null]}, "conductivity_over_relaxation_time_by_axis_1e18_per_ohm_m_s": {"best conducting": {"300 K": [0.21, 1.8, 12, null], "600 K": [0.18, 1.7, 11, null], "900 K": [0.16, 1.5, 11, null]}, "second": {"300 K": [0.19, 1.7, 11, null], "600 K": [0.17, 1.6, 11, null], "900 K": [0.16, 1.5, 10, null]}, "third": {"300 K": [0.18, 1.6, 11, null], "600 K": [0.16, 1.5, 10, null], "900 K": [0.15, 1.4, 10, null]}}, "undoped_seebeck_coefficient_microvolt_per_K": {"600 K": -571, "900 K": -373}, "undoped_seebeck_coefficient_with_scattering_by_density_of_states_microvolt_per_K": {"600 K": -845, "900 K": -555}, "undoped_seebeck_coefficient_by_axis_microvolt_per_K": {"best conducting": {"600 K": -583, "900 K": -377}, "second": {"600 K": -494, "900 K": -333}, "third": {"600 K": -645, "900 K": -415}}, "undoped_conductivity_over_relaxation_time_1e18_per_ohm_m_s": {"600 K": 0.00021, "900 K": 0.011}, "undoped_conductivity_over_relaxation_time_by_axis_1e18_per_ohm_m_s": {"best conducting": {"600 K": 0.00022, "900 K": 0.012}, "second": {"600 K": 0.00022, "900 K": 0.012}, "third": {"600 K": 0.00019, "900 K": 0.01}}, "undoped_carriers_of_each_sign_per_cm3": {"600 K": 1000000000000000.0, "900 K": 6e+16}, "fermi_level_above_the_conduction_band_bottom_eV": {"300 K": [0.0, 0.11, 0.42, null], "600 K": [-0.07, 0.09, 0.41, null], "900 K": [-0.16, 0.05, 0.39, null]}, "conductivity_mass_in_electron_masses": {"300 K": [0.15, 0.16, 0.25, null], "600 K": [0.16, 0.18, 0.26, null], "900 K": [0.18, 0.19, 0.27, null]}, "seebeck_mass_in_electron_masses": {"300 K": [0.13, 0.14, 0.18, null], "600 K": [0.14, 0.15, 0.18, null], "900 K": [0.15, 0.15, 0.19, null]}, "highest_power_factor_over_relaxation_time_1e10_W_per_m_K2_s": {"300 K": 1.4, "600 K": 3.8, "900 K": 6.8}, "doping_at_that_power_factor_per_cm3": {"300 K": 4e+18, "600 K": 1e+19, "900 K": 3e+19}, "seebeck_coefficient_at_that_power_factor_microvolt_per_K": {"300 K": -135, "600 K": -136, "900 K": -134}, "gap_of_these_bands_eV": 1.01}, "structure": {"cell": {"a": 12.778, "b": 5.715, "c": 5.678, "beta": 116.22}, "sites": [["Cu", "4c", 0.1382, 0, 0.415], ["In", "4c", 0.1297, 0.4597, 0.8648], ["Te", "2a", 0, 0.7695, 0], ["S", "2b", 0, 0.1974, 0.5], ["S", "4c", 0.2498, 0.7282, 0.7255]], "relaxed_in": "r²SCAN", "starting_structure": "a calculated one from the Open Quantum Materials Database"}, "ground_state": {"method": "r²SCAN", "program": "dft", "energy_above_hull_meV_per_atom": 29, "magnetic_order": "none"}, "notes_on_the_results": {"notes": ["The bands are r²SCAN's, corrected by a fit to HSE06's own levels at 75 k-points. Near the edges the fit misses a point that is left out of it by about 12 meV, on average.", "The bands have a gap of 1.01 eV, against a gap of 0.32 eV in r²SCAN with spin–orbit coupling.", "Within 0.3 eV of their bottom, the conduction bands have minima at Γ (one valley). Near the valence band's top the fit misses one of HSE06's own levels by 35 meV.", "The undoped values hang on the gap, and the coefficient above all on the assumption that electrons and holes have the same relaxation time. At 600 and 900 K they hold only for a perfect crystal, since a real one's defects can outnumber so few carriers. At 600 K the coefficient can be tens of μV/K off, since the sums count no state over 18 kT from the Fermi level. At 300 K the gap is too wide for the sums to give them.", "A null Seebeck coefficient at one doping is where the Fermi level would lie over 0.5 eV beyond the gap, which wasn't calculated."]}, "run_times": {"this_property": ["r²SCAN+SOC single point with band energies, 8 runs (8 atoms, 96 k-points): from 14 s (bands at 7 k-points) to 41 s (bands at 92 k-points) on 16 vCPUs (AMD EPYC), summing to 4.0 min.", "Gaussian-process model of a hybrid's correction to the bands, 4 runs: 2 to 4 s each on 4 vCPUs (Intel Xeon), summing to 12 s.", "HSE06+SOC single point with band energies, 3 runs (8 atoms, 16 k-points, light settings): from 2.8 min (bands at 20 k-points) to 3.6 min (bands at 28 k-points) on 16 vCPUs (AMD EPYC), summing to 9.5 min.", "BoltzTraP2, band interpolation and Boltzmann transport (8 atoms, 10 bands, 427 irreducible k-points): 21 s on 4 vCPUs (Intel Xeon).", "BoltzTraP2, band interpolation and search for valleys (8 atoms, 10 bands, 427 irreducible k-points): 19 s on 4 vCPUs (Intel Xeon).", "Together these used 3.7 vCPU-hours."]}}